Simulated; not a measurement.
{"formula": "PdSe", "space_group": "P4_2/mbc", "property": "an insulator's optical gap, which is its quasiparticle gap less the exciton's binding", "method": {"name": "G₀W₀ with the Wannier–Mott model, starting from the crystal as relaxed in r²SCAN", "program": "dft", "as_run": ["Optical gap by G₀W₀, with the Wannier–Mott model in place of the Bethe–Salpeter equation, in the DFT code, from r²SCAN's states on its structure from r²SCAN. Spin–orbit coupling, phonons and the ions' screening are left out."], "by_quantity": ["optical gap: G₀W₀ and the Wannier–Mott model, for the lowest exciton, which may be dark or indirect; estimated for the indirect exciton, with the direct one at 0.79 eV, and with the binding by the Wannier–Mott model"], "in_general": "The lowest singlet exciton's binding energy is taken off G₀W₀'s gap from r²SCAN, which copper can make 1 eV too low. Spin–orbit coupling, phonons and the ions' screening are left out. The result missed 45 measured optical gaps above 3 eV by 0.4 eV on average, against HSE06's 0.8. It was 0.3 eV too high in d⁰ and f⁰ oxides under 5 eV, probably partly because our basis is incomplete, and averaged 0.3 too low above 5 eV. The DFT code calculates the quasiparticle levels and solves the equation. Our own scripts extrapolate both in k-points and basis, subtract the binding from the gap, and use the Wannier–Mott formula for an exciton that is too wide.", "caveats": ["No parameter was fitted to measurement, but r²SCAN is G₀W₀'s usual start here because it came nearest to measured gaps in tests, which may have included this crystal."]}, "notes": ["Optical gap by G₀W₀, with the Wannier–Mott model in place of the Bethe–Salpeter equation, in the DFT code, from r²SCAN's states on its structure from r²SCAN. Spin–orbit coupling, phonons and the ions' screening are left out."], "structure": {"cell": {"a": 11.688, "c": 7.057}, "sites": [["Pd", "8g", 0.1128, 0.6128, 0.25], ["Pd", "8h", 0.0448, 0.1303, 0], ["Pd", "8h", 0.2314, 0.3578, 0], ["Se", "8g", 0.4036, 0.9036, 0.25], ["Se", "16i", 0.1103, 0.823, 0.2245]], "relaxed_in": "r²SCAN", "starting_structure": "a measured one from the Crystallography Open Database"}, "values": {"optical_gap_by_G₀W₀_and_the_Wannier–Mott_model_in_eV": "0.69 (estimated for the indirect exciton, with the direct one at 0.79 eV, and with the binding by the Wannier–Mott model)", "energy_of_the_lowest_direct_exciton_by_G₀W₀_and_the_Wannier–Mott_model_in_eV": 0.79, "excess_of_the_least_direct_gap_over_the_band_gap_by_G₀W₀_before_the_exciton_in_eV": 0.1, "binding_energy_of_the_exciton_that_the_optical_gap_counts_in_eV": "0.01 (by the Wannier–Mott model)", "band_gap_by_G₀W₀_before_the_exciton_in_eV": 0.7, "is_found_to_have_a_dark_or_weak_lowest_exciton_with_no_bright_line_within_0.4_eV_(counted_as_no_if_its_brightness_isn't_calculated)": false}, "notes_on_the_results": {"notes": ["Band gap by G₀W₀: 0.70 eV, indirect, from Γ to a point near k = (0.47, 0, 0.5). The least direct gap is 0.80 eV, at a point near k = (0.42, 0, 0.5). Here k is in the reciprocal axes of the conventional cell.", "The bands' curvature at r²SCAN's least direct gap suggests an exciton with a radius of 56 Å, too wide for the equation's k-meshes, so the equation wasn't tried. The Wannier–Mott model stands in, with r²SCAN's masses and an electronic permittivity of 22.62 by perturbation theory. It gives a binding energy of 0.01 eV. The exciton's brightness isn't calculated.", "Optical gap: 0.69 eV, with a numerical error of about 0.05 eV. That is an estimate of the indirect exciton's energy. Only the direct exciton is calculated, which lies at 0.79 eV, and the indirect one is taken to be bound as strongly. Light makes an indirect exciton only with a phonon, so absorption begins weakly."], "on_the_method": {"caveats": ["The bands' curvature at r²SCAN's least direct gap suggests an exciton with a radius of 56 Å, too wide for the equation's k-meshes, so the equation wasn't tried. The Wannier–Mott model stands in, with r²SCAN's masses and an electronic permittivity of 22.62 by perturbation theory. It gives a binding energy of 0.01 eV.", "Optical gap: 0.69 eV, with a numerical error of about 0.05 eV. That is an estimate of the indirect exciton's energy."], "uncertainty_of_the_calculation": {"optical gap": "0.05 eV"}}}, "run_times": {"this_calculation": ["G₀W₀@r²SCAN quasiparticle energies with their ground state, 3 runs (48 atoms, 2 k-points): from 70 s (2,597 bands, 100 eV screening cutoff) to 92 s (2,763 bands, 105 eV screening cutoff) on 16 vCPUs (AMD EPYC), summing to 3.9 min.", "G₀W₀@r²SCAN quasiparticle energies with their ground state, 3 runs (48 atoms): from 3.2 min (2 k-points, 5,047 bands, 165 eV screening cutoff) to 17 min (2 k-points, 9,585 bands, 260 eV screening cutoff) on 60 vCPUs (AMD EPYC), summing to 24 min.", "r²SCAN single point with band energies, 2 runs (48 atoms, 54 k-points): 22 s (bands at 1 k-point) and 67 s (bands at 53 k-points) on 16 vCPUs (AMD EPYC).", "r²SCAN DFPT permittivity and Born charges with their ground state (48 atoms, 80 k-points, 768-point k-mesh for the field's response in a reduced basis): 43 min on 32 vCPUs (AMD EPYC).", "Together these used 48 vCPU-hours."]}}